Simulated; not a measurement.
{"title": "Ir dissolved in Ru₂Al₃", "series": ["Guests in Ru₂Al₃, on the Al site", "Guests in Ru₂Al₃, on the Ru site", "Ir in intermetallic compounds, on a host atom's site"], "method": "Plane-wave PAW DFT in our DFT code, in a neutral periodic cell of the ideal crystal, of fixed size, at 0 K, with no zero-point energy or spin–orbit coupling. The learned potential PET-MAD-S 1.6 proposed starting structures, and gives none of the values. r²SCAN relaxed them with quicker settings: a 2×2×2 k-mesh, a smearing of 0.2 eV, coarser grids, larger cores for a host's late metals, and plane waves that fade out around 390 eV. r²SCAN's energies are single points at those structures, on a 5×5×5 mesh (interpolated from a coarser one) with that cutoff at 570 eV and a search for lower electronic and magnetic states, and are extrapolated from a smearing of 0.1 eV to none. PBEsol, RPBE and optB86b-vdW gave single points on the coarse mesh, with spin only where r²SCAN has moments and with those structures stretched to each one's own lattice, and take r²SCAN's correction for the mesh.", "definitions": "A solution energy is that of putting one guest atom in the crystal, and is positive where that costs energy. The guest comes from face-centred cubic Ir. A removed host atom goes to a reservoir at either of two limits. Each is where the host meets that pure element (hexagonal close-packed Ru; face-centred cubic Al) or, if that comes first, where the other element's vacancies cost nothing. Each method has its own limits, which are named as in r²SCAN. These are outer bounds, which ignore antisites, the host's other compounds and any that the guest would form. A relaxation volume is by how much the defect would swell the crystal at a fixed shape (which the bulk modulus also assumes), from the cell's pressure. The strain energy is roughly what that swelling would take off the solution energy, and hasn't been taken off. A route's highest saddle includes the making of any vacancy, and so is its activation energy in equilibrium, along its easiest direction. Routes and sites that aren't listed aren't compared, and may be lower.", "known_errors": "These solution energies haven't been checked against measurements. In compounds, activation energies were on average 51% off the measured ones, and 9 of 10 were too high. That misses our mark for the values. In tests, a final mesh 1.6 times as dense moved 9 solution energies by 0.03 eV on average (0.9% of their size, and 0.06 eV at most). Cells of twice the size moved 15 solution energies by 0.05 eV on average (1.4% of their size, and 0.19 eV at most). VASP in our DFT code's place moved 9 solution energies by 0.01 eV on average (0.3% of their size, and 0.03 eV at most).", "doubts": ["Some of these results are doubtful; see the notes after them."], "host": {"name": "Ru₂Al₃", "structure": "Os₂Al₃ type", "space_group": "I4/mmm (139)", "r²SCAN lattice constants, Å": [3.077, 3.077, 14.287], "r²SCAN bulk modulus, GPa": 194, "supercell": "125 sites, at least 13.01 Å from their images", "formation energy, eV per atom": {"r²SCAN": -0.77, "PBEsol": -0.67, "RPBE": -0.67, "optB86b-vdW": -0.67}, "r²SCAN mean Bader charges, e": {"Ru": -2.96, "Al": 1.97}, "r²SCAN chemical potentials, in eV from the pure elements'": {"Ru-rich": {"Ru": 0.0, "Al": -1.28}, "Al-rich": {"Ru": -1.92, "Al": 0.0}}}, "sites": {"on the Ru site": {"solution energy, eV": {"against pure Ru": {"r²SCAN": -0.75, "PBEsol": -0.7, "RPBE": -0.66, "optB86b-vdW": -0.69}, "Ru-rich": {"r²SCAN": -0.75, "PBEsol": -0.7, "RPBE": -0.66, "optB86b-vdW": -0.69}, "Al-rich": {"r²SCAN": -2.67, "PBEsol": -2.38, "RPBE": -2.35, "optB86b-vdW": -2.36}}, "agreement": "r²SCAN, PBEsol, RPBE and optB86b-vdW put its value against pure Ru from -0.75 to -0.66 eV, a spread of 12% of r²SCAN's value.", "in r²SCAN": {"guest's nearest atoms' distances, Å": {"Al": [2.53, 2.53, 2.53, 2.53, 2.68, 2.68, 2.68, 2.68, 2.85], "Ru": [3.02, 3.06, 3.06, 3.06, 3.06]}, "guest's Bader charge, e": -3.32, "guest's Bader volume, Å³": 27.6, "guest's moment, μB": 0.0, "relaxation volume, Å³": 0.2, "those distances in the perfect crystal, Å": {"Al": [2.51, 2.51, 2.51, 2.51, 2.65, 2.65, 2.65, 2.65, 2.86], "Ru": [3.02, 3.08, 3.08, 3.08, 3.08]}, "guest's distance from the site, Å": 0.02, "largest move of a host atom, Å": 0.03, "strain energy of the fixed cell, eV": 0.0, "atoms around the guest (x y z from it, Å)": "Al 1.56 1.56 1.25; Al 1.56 -1.56 1.25; Al -1.56 1.56 1.25; Al -1.56 -1.56 1.25; Al 1.55 -1.55 -1.54; Al -1.55 -1.55 -1.54; Al -1.55 1.55 -1.54; Al 1.55 1.55 -1.54; Al 0.00 0.00 2.85; Ru 0.00 0.00 -3.02; Ru -3.06 0.00 -0.02; Ru 0.00 3.06 -0.02; Ru 0.00 -3.06 -0.02; Ru 3.06 0.00 -0.02"}}, "on the Al site": {"solution energy, eV": {"against pure Al": {"r²SCAN": 2.1, "PBEsol": 1.96, "RPBE": 1.86, "optB86b-vdW": 1.92}, "Ru-rich": {"r²SCAN": 0.82, "PBEsol": 0.84, "RPBE": 0.73, "optB86b-vdW": 0.81}, "Al-rich": {"r²SCAN": 2.1, "PBEsol": 1.96, "RPBE": 1.86, "optB86b-vdW": 1.92}}, "agreement": "r²SCAN, PBEsol, RPBE and optB86b-vdW put its value against pure Al from 1.86 to 2.10 eV, a spread of 11% of r²SCAN's value.", "in r²SCAN": {"guest's nearest atoms' distances, Å": {"Al": [2.56, 2.57, 2.57, 2.58, 3.0, 3.01, 3.02, 3.04, 3.05], "Ru": [2.64, 2.64, 2.65, 2.65, 2.9]}, "guest's Bader charge, e": -2.2, "guest's Bader volume, Å³": 23.0, "guest's moment, μB": 0.0, "relaxation volume, Å³": 1.1, "those distances in the perfect crystal, Å": {"Ru": [2.51, 2.51, 2.51, 2.51, 2.86], "Al": [2.7, 2.7, 2.7, 2.7, 2.77, 3.08, 3.08, 3.08, 3.08]}, "guest's distance from the site, Å": 0.18, "largest move of a host atom, Å": 0.21, "strain energy of the fixed cell, eV": 0.0, "atoms around the guest (x y z from it, Å)": "Al 1.48 1.47 -1.50; Al -1.49 1.46 -1.49; Al 1.47 -1.49 -1.49; Al -1.48 -1.49 -1.49; Ru 1.53 1.52 1.52; Ru -1.54 1.52 1.51; Ru 1.53 -1.55 1.51; Ru -1.54 -1.55 1.50; Ru 0.00 -0.02 -2.90; Al -0.01 -0.02 3.00; Al 0.00 3.00 0.19; Al 3.02 -0.01 0.19; Al -3.03 -0.01 0.19; Al 0.00 -3.04 0.19", "each Wyckoff site's energy over the lowest, with the quicker settings, eV": [["2a", 0.05], ["4e", 0.0]]}}}, "compared": {"Ru-rich": {"lowest of these sites": {"r²SCAN": "Ru site", "PBEsol": "Ru site", "RPBE": "Ru site", "optB86b-vdW": "Ru site"}, "each route's highest saddle over the guest on its lowest site, eV": {"by Ru vacancies": {"r²SCAN": 6.1, "PBEsol": 5.85, "RPBE": 5.48, "optB86b-vdW": 5.65}, "by Al vacancies": {"r²SCAN": 4.22, "PBEsol": 4.15, "RPBE": 3.71, "optB86b-vdW": 3.93}}, "lowest of these routes": {"r²SCAN": "by Al vacancies", "PBEsol": "by Al vacancies", "RPBE": "by Al vacancies", "optB86b-vdW": "by Al vacancies"}}, "Al-rich": {"lowest of these sites": {"r²SCAN": "Ru site", "PBEsol": "Ru site", "RPBE": "Ru site", "optB86b-vdW": "Ru site"}, "each route's highest saddle over the guest on its lowest site, eV": {"by Ru vacancies": {"r²SCAN": 4.18, "PBEsol": 4.17, "RPBE": 3.8, "optB86b-vdW": 3.98}, "by Al vacancies": {"r²SCAN": 8.69, "PBEsol": 8.07, "RPBE": 7.64, "optB86b-vdW": 7.83}}, "lowest of these routes": {"r²SCAN": "by Ru vacancies", "PBEsol": "by Ru vacancies", "RPBE": "by Ru vacancies", "optB86b-vdW": "by Ru vacancies"}}}, "notes_on_the_results": {"doubts": ["The route by Ru vacancies has doubts, which its own record lists.", "The route by Al vacancies has doubts, which its own record lists."]}, "run_times": ["r²SCAN relaxation of the perfect supercell, in our DFT code (125 atoms): 48 s on 16 vCPUs (AMD EPYC).", "r²SCAN single points at the full cutoff, on the fine mesh with a search for lower electronic states, and on the coarse mesh, in our DFT code, 3 runs (125 atoms): 34 to 40 s each on one H100.", "single points in PBEsol, RPBE, optB86b-vdW, in our DFT code, 3 runs (125 atoms): 10 to 11 s each on one H100.", "relaxations of a reference crystal or molecule in each functional, in our DFT code, 8 runs (1 to 5 atoms): 6 to 97 s each on 8 vCPUs (AMD EPYC, AMD EPYC 9755, Intel Xeon 6975P-C).", "a search for single sites' forms with the learned potential PET-MAD-S 1.6, which only proposes structures, 2 runs (125 atoms): 66 to 187 s each on 4 vCPUs (Intel Xeon).", "r²SCAN relaxations of one site, in our DFT code, 2 runs (125 atoms): 119 to 358 s each on 8 vCPUs (AMD EPYC 9755)."]}